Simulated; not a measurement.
{"formula": "WFePt6", "space_group": "C2/m", "property": "orbital make-up of the electronic states", "method": {"name": "r²SCAN, with Löwdin's projections of the states", "program": "our DFT code", "known_error": "In our tests on 61 crystals, our DFT code and VASP agreed within 0.05 eV on a centre and 1 point on a share nine times in ten, but another choice of orbitals often changes a share by 10 to 60% of itself, and typically moves a centre by 0.1 eV, or by 0.3 for an early metal's d and 0.7 for a metal's p."}, "notes": ["Our DFT code projects the states on free atoms' orbitals, made orthogonal by Löwdin's method, and our own script averages over energy, so counts and shares are approximate.", "A shell's centre is the mean energy of the middle 80% of its filled states, over all its element's atoms, and its marks are the means around their 10% and 90% points. Its count includes its share of the bonds, so a formally empty shell has one too.", "Energies are from the Fermi level, and states are counted down to −12 eV, or −17 for W 5d. A shell may have gaps between its marks, so its centre is a mean and needn't be a level. Weight in a distant band can pull a mark far out, and the centre too.", "Densities of states are of both spins, and are converged to about 5%, except beside narrow peaks and in dips. Those at the Fermi level are averaged over about 0.1 eV, so beside a steep edge they take in its tail.", "The rest of the states lies in shells that aren't named, such as most elements' outer s, or in no orbital, as between the atoms. Most metals' empty p shells aren't projected on, so their neighbours' counts and shares take in part of that weight.", "These states are calculated without spin–orbit coupling, which would split Pt 5d and W 5d.", "The remaining notes are on the crystal's structure and ground state.", "r²SCAN puts the magnetic metals Cr, Fe and Co too low in energy beside many of their compounds, so one that has been made can seem unstable, most of all where that element is among its competing phases.", "r²SCAN can give a metal moments that are too large, or that the real one lacks, and can choose the wrong order."], "values": {"filled_shells": {"W 5d": {"electrons_per_atom": 4.8, "centre_eV": -3.82, "lower_mark_eV": -6.8, "upper_mark_eV": -0.8}, "Fe 3d": {"electrons_per_atom": 6.4, "centre_eV": -4.01, "lower_mark_eV": -6.0, "upper_mark_eV": -1.2}, "Pt 5d": {"electrons_per_atom": 8.9, "centre_eV": -3.81, "lower_mark_eV": -6.5, "upper_mark_eV": -1.1}}, "states_at_the_fermi_level_per_eV_per_atom": 0.6, "mean_states_per_eV_per_atom_in_ranges_from_the_fermi_level": {"−1.5 to 0 eV": 0.85, "−0.3 to 0 eV": 0.66, "0 to 0.3 eV": 0.61, "0 to 1.5 eV": 0.82}, "shares_at_the_fermi_level_percent": {"Pt 5d": 54, "W 5d": 18, "Fe 3d": 14, "the rest": 13}, "states_at_the_fermi_level_per_eV_per_atom_of_its_element": {"W 5d": 0.88, "Fe 3d": 0.7, "Pt 5d": 0.44}}, "structure": {"cell": {"a": 8.786, "b": 3.903, "c": 7.815, "beta": 116.56}, "sites": [["W", "2a", 0, 0, 0], ["Fe", "2c", 0, 0, 0.5], ["Pt", "4i", 0.2511, 0, 0.3762], ["Pt", "4i", 0.2487, 0, 0.8744], ["Pt", "4i", 0.4975, 0, 0.7543]], "relaxed_in": "r²SCAN", "starting_structure": "a calculated one from the Alexandria database"}, "ground_state": {"method": "r²SCAN", "program": "our DFT code", "energy_above_hull_meV_per_atom": 24, "magnetic_order": "ferromagnetic"}, "notes_on_the_results": {"notes": ["Within 1.5 eV of the Fermi level the density of states, per eV and atom and averaged over about 0.1 eV, is highest (1.10) at +0.80 eV. Within 1.5 eV of the Fermi level it is lowest (0.60) at +0.10 eV."]}, "run_times": {"this_property": ["Our DFT code, r²SCAN single point with density of states (8 atoms, 10×10×10 k-mesh, 19×19×19 k-mesh for the density of states, spin-polarised): 2.6 min on 16 vCPUs (AMD EPYC)."]}}